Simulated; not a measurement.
{"formula": "Ni3(AsO4)2", "space_group": "Cmce", "property": "band gap and magnetic moments under pressure", "method": {"name": "r²SCAN+U (U = 2.4 eV on Ni), from cells of slightly less and more volume with the shape and atoms relaxed, at 0 K", "program": "dft", "known_error": "In our tests of r²SCAN on nine mostly stiff crystals without moments, the gap's dE/d ln V was on average 1.0 eV from the measured one and its dE/dP 7 meV per GPa, though a soft crystal's error per GPa can be many times that, and those tests say nothing of a magnet's slopes."}, "notes": ["The remaining notes are on the crystal's structure and ground state.", "In our tests on oxides of divalent Mn or Ni, the gap in r²SCAN with a U was mostly too narrow, by up to 1.8 eV.", "r²SCAN+U can choose the wrong magnetic order, or give one to a crystal that really has none."], "caution": "The crystal's structure or ground state is in some doubt; see the notes after the results.", "structure": {"cell": {"a": 5.929, "b": 11.277, "c": 8.177}, "sites": [["Ni", "4a", 0, 0, 0], ["Ni", "8e", 0.25, 0.1332, 0.25], ["As", "8f", 0, 0.1241, 0.6156], ["O", "8f", 0, 0.0021, 0.7487], ["O", "8f", 0, 0.2468, 0.7338], ["O", "16g", 0.2362, 0.1207, 0.5001]], "relaxed_in": "r²SCAN+U (U = 2.4 eV on Ni)", "starting_structure": "a measured one from the Crystallography Open Database"}, "values": {"gap_slope_with_pressure_meV_per_GPa": 22.2, "gap_slope_with_log_volume_eV": -3.35, "least_direct_gap_slope_with_log_volume_eV": -2.84, "log_moment_slope_with_log_volume": 0.01, "hydrostatic_bulk_modulus_GPa": 151}, "ground_state": {"method": "r²SCAN+U", "program": "dft", "energy_above_hull_meV_per_atom": 0, "band_gap_eV": 3.0, "magnetic_order": "ferrimagnetic", "kind_of_order_is_decided_in_this_method": false}, "notes_on_the_results": {"notes": ["With 2% less and more volume (steps of 0.02 in ln V), and the shape and atoms relaxed, in the same magnetic order, the pressure changes by +3.15 and −2.89 GPa, which is a bulk modulus of 151 GPa. Each 1% of volume changes a by 0.37%, b by 0.31% and c by 0.32%.", "The r²SCAN+U gap changes by +64 meV when squeezed and by −70 meV when stretched, so dE/d ln V is −3.35 eV and dE/dP is 22.2 meV per GPa.", "The least direct gap changes by +55 meV when squeezed and by −59 meV when stretched, so its dE/d ln V is −2.84 eV and its dE/dP is 18.8 meV per GPa.", "The integral of the spin density's size, which is 0.46 μB per atom, changes by −0.03% when squeezed and by +0.03% when stretched, so d ln m/d ln V is 0.01. The net moment doesn't change.", "The remaining notes are on the crystal's structure and ground state.", "The magnetic order is undecided, since the lowest states are too close to rank with confidence."]}, "run_times": {"this_property": ["r²SCAN+U relaxation in a fixed cell, 6 runs (26 atoms, 160 k-points, spin-polarised): from 54 s (2 steps) to 2.4 min (5 steps) on 16 vCPUs (AMD EPYC), summing to 9.7 min.", "r²SCAN+U single point with band energies, 3 runs (26 atoms, 160 k-points, bands at 39 k-points, spin-polarised): 40 to 65 s each on 16 vCPUs (AMD EPYC), summing to 2.8 min.", "Together these used 3.3 vCPU-hours."]}}